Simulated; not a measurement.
{"formula": "BaNb4O11", "space_group": "P6_322", "property": "relaxed structure and formation energy", "method": {"name": "r²SCAN", "program": "dft", "known_error": "On oxides and halides in our tests, it missed measured formation enthalpies by 0.07 eV per atom and volumes by 1% on average. Its competing phases and elements may have used any of our builds. Put on one zero, their energies agreed within 0.13 meV per atom in nine of ten, but about one magnetic run in fifty ended in another state."}, "notes": ["A learned potential took the relaxation's first steps, and DFT finished it. No distortion of lower symmetry was looked for, except any that an order of spins or orbitals brings, so the crystal may be unstable against one.", "The hull is built from a list of measured and predicted phases of these elements, in the same method. Most of those were relaxed by a learned potential and then loosely by DFT, which in a few left the potential's cell as it was.", "In our tests the cohesive energies of 22 transition metals missed by 0.4 eV per atom on average, and a compound carries its elements' errors in proportion.", "A label such as Nb1 counts that element's sites, in the structure's order.", "The formation energy is relative to bcc Ba, bcc Nb and O₂ molecules.", "Our list of phases has no other structure of this formula, so none was compared.", "The relaxed crystal is itself among the listed phases, one from the Materials Project.", "In a wide-gap oxide of Ti, V, Nb, Ta, Mo or W, the gap in r²SCAN is typically 0 to 15% below the measured edge of absorption, by our tests."], "caution": "Some of these results are doubtful; see the notes after them.", "values": {"formation_energy_eV_per_atom": -2.998, "energy_above_hull_meV_per_atom": 22, "cohesive_energy_eV_per_atom": 6.69, "band_gap_eV": 3.18, "gap_is_direct": false, "least_direct_gap_eV": 3.33, "density_g_per_cm3": 5.25, "volume_Å3_per_atom": 13.53, "magnetic_order": "none", "dimensions_of_bonding": 3, "is_polar": false, "nearest_neighbours_Å": {"Nb–O": 1.96, "Ba–O": 2.61}, "neighbours": {"Ba": "8 O (6 at 2.61 and 2 at 2.70 Å)", "Nb1": "6 O at 1.99 Å [NbO₆ octahedron, angles 86 to 101°]", "Nb2": "7 O (6 at 1.96 to 2.09 and 1 at 2.58 Å) [distorted NbO₇ pentagonal bipyramid]", "O1": "3 Nb at 2.09 Å and 1 Ba at 2.70 Å", "O2": "3 Nb (2 at 1.98 and 1 at 2.58 Å, the nearest two 156° apart)", "O3": "2 Nb at 1.96 and 1.99 Å (142° apart) and 1 Ba at 2.61 Å"}, "shortest_distances_of_other_pairs_Å": {"Nb–Nb": 3.56, "Ba–Nb": 3.66}, "lowest_mixture_of_other_formulas": [{"formula": "BaNb2O6", "space_group": "P2_1/c", "share_of_atoms": 0.562, "formation_energy_eV_per_atom": -3.121, "structure_is_from": "the Materials Project"}, {"formula": "Nb2O5", "space_group": "C2/c", "share_of_atoms": 0.438, "formation_energy_eV_per_atom": -2.889, "structure_is_from": "the Materials Project"}], "energy_above_that_mixture_meV_per_atom": 22}, "structure": {"cell": {"a": 6.335, "c": 12.458}, "sites": [["Ba", "2c", "1/3", "2/3", 0.25], ["Nb", "2d", "1/3", "2/3", 0.75], ["Nb", "6g", 0.6474, 0, 0], ["O", "4f", "1/3", "2/3", 0.0329], ["O", "6g", 0.2405, 0, 0], ["O", "12i", 0.0716, 0.437, 0.6519]], "relaxed_in": "r²SCAN", "before_relaxation": {"source": "a calculated one from the Materials Project", "space_group": "P6_322", "cell": {"a": 6.403, "c": 12.664}, "sites": [["Ba", "2c", "1/3", "2/3", 0.25], ["Nb", "2d", "1/3", "2/3", 0.75], ["Nb", "6g", 0.6456, 0, 0], ["O", "4f", "1/3", "2/3", 0.0335], ["O", "6g", 0.2435, 0, 0], ["O", "12i", 0.071, 0.4351, 0.6522]]}}, "notes_on_the_results": {"notes": ["In a separate calculation of its elastic constants at 0 K, a strain lowered the structure's energy, so it came out mechanically unstable. These values are for it undistorted.", "Through its 8 O, Ba shares edges with 9 Nb. Through its 6 O, Nb1 shares edges with 3 Ba, and corners with 6 Nb (Nb–O–Nb 142°). Through its 7 O, Nb2 shares edges with 2 Ba and 4 Nb, and corners with 4 Nb.", "No moments survive from a start with parallel spins.", "The band gap is indirect, from A to a point near k = (0.33, 0.33, 0.13). The least direct gap lies at a point near k = (0, 0, 0.26). Here k is in the reciprocal axes of the conventional cell."]}, "run_times": {"relaxation_and_ground_state": ["The learned potential PET-MAD, first guess at the structure, which DFT may not use (32 atoms): 15 s on 4 vCPUs (AMD EPYC).", "r²SCAN single point, 2 runs (32 atoms): 23 s (32 k-points, spin-polarised) and 31 s (108 k-points) on 4 vCPUs (AMD EPYC).", "r²SCAN relaxation (32 atoms, 32 k-points, 6 steps): 15 s on 16 vCPUs (AMD EPYC).", "r²SCAN single point with band energies, 3 runs (32 atoms, 32 k-points): from 10 s (bands at 21 k-points) to 22 s (bands at 41 k-points) on 16 vCPUs (AMD EPYC), summing to 42 s.", "Together these used 20 vCPU-minutes."]}}